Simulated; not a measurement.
{"formula": "YGaO3", "space_group": "P6_3cm", "property": "Raman spectrum", "method": {"name": "harmonic modes at Γ, from force constants, Born charges and Raman tensors by perturbation theory in r²SCAN, with Placzek's formula for a powder's areas at 532 nm and 300 K, off resonance", "program": "The DFT code, with our own scripts for the modes, their symmetries and their areas", "known_error": "In our tests on 40 insulators, half of 110 measured Raman lines were met within 1.4%, and nine in ten within 7%; the line of largest area was the one that is measured strongest in 8 of 10 crystals (whose spectra we took from memory), and no efficiency was set against a measured one."}, "notes": ["Strongest means of largest area. Widths aren't calculated, and a narrow line may stand taller.", "Only a few kinds of bond are examined in naming a mode's motion, so it may also stretch others.", "The remaining notes are on the crystal's structure and ground state.", "A real form can lie above another if it is made at high pressure or temperature. DFT can also misrank two forms, as r²SCAN puts rutile above anatase, and hcp Co above bcc.", "The gap in r²SCAN is typically 20 to 30% too narrow, by our tests."], "caution": "Some of these results are doubtful; see the notes after them.", "structure": {"cell": {"a": 6.052, "c": 11.622}, "sites": [["Y", "2a", 0, 0, 0], ["Y", "4b", "1/3", "2/3", 0.0409], ["Ga", "6c", 0.3343, 0, 0.2743], ["O", "2a", 0, 0, 0.2957], ["O", "4b", "1/3", "2/3", 0.2566], ["O", "6c", 0.3071, 0, 0.1124], ["O", "6c", 0.3591, 0, 0.4353]], "relaxed_in": "r²SCAN", "starting_structure": "a calculated one from the Materials Project"}, "values": {"lines_allowed_by_symmetry": 38, "strongest_line_cm-1": 663, "strongest_line_percent_of_area": 22, "strongest_line_efficiency_1e-9_per_cm_per_sr": 36, "total_efficiency_1e-9_per_cm_per_sr": 160, "lines": [{"frequency_cm-1": 102, "symmetry": "E2", "area_percent_of_strongest": 10, "kinetic_energy_and_motion": "Y 75%"}, {"frequency_cm-1": 115, "symmetry": "E2", "area_percent_of_strongest": 76, "kinetic_energy_and_motion": "Ga 80%"}, {"frequency_cm-1": 144, "symmetry": "E1", "area_percent_of_strongest": "<1", "kinetic_energy_and_motion": "Ga 56%, Y 39%"}, {"frequency_cm-1": 155, "symmetry": "A1", "area_percent_of_strongest": 9, "kinetic_energy_and_motion": "Y 92%"}, {"frequency_cm-1": 174, "symmetry": "E2", "area_percent_of_strongest": "<1", "kinetic_energy_and_motion": "Ga 95%"}, {"frequency_cm-1": 175, "symmetry": "E1", "area_percent_of_strongest": 2, "kinetic_energy_and_motion": "Ga 97%"}, {"frequency_cm-1": 204, "symmetry": "E2", "area_percent_of_strongest": "<1", "kinetic_energy_and_motion": "Y 50%, Ga 42%"}, {"frequency_cm-1": 206, "symmetry": "E1", "area_percent_of_strongest": "<1", "kinetic_energy_and_motion": "Y 49%, Ga 42%"}, {"frequency_cm-1": 228, "symmetry": "E1", "area_percent_of_strongest": 7, "kinetic_energy_and_motion": "Y 75%, O 21%"}, {"frequency_cm-1": 230, "symmetry": "A1", "area_percent_of_strongest": 1, "kinetic_energy_and_motion": "Ga 80%"}, {"frequency_cm-1": 231, "symmetry": "E2", "area_percent_of_strongest": "<1", "kinetic_energy_and_motion": "Y 76%, O 20%"}, {"frequency_cm-1": 257, "symmetry": "A1", "area_percent_of_strongest": 19, "kinetic_energy_and_motion": "O 53%, Y 27%, Ga 20%"}, {"frequency_cm-1": 286, "symmetry": "E2", "area_percent_of_strongest": "<1", "kinetic_energy_and_motion": "Y 43%, Ga 42%"}, {"frequency_cm-1": 287, "symmetry": "E1", "area_percent_of_strongest": 2, "kinetic_energy_and_motion": "Y 43%, Ga 41%, O 16%"}, {"frequency_cm-1": 302, "symmetry": "A1", "area_percent_of_strongest": 27, "kinetic_energy_and_motion": "O 68%, Y 20%"}, {"frequency_cm-1": 315, "symmetry": "E1", "area_percent_of_strongest": 11, "kinetic_energy_and_motion": "O 77%, Y 23%"}, {"frequency_cm-1": 319, "symmetry": "E2", "area_percent_of_strongest": "<1", "kinetic_energy_and_motion": "O 83%, Y 16%"}, {"frequency_cm-1": 334, "symmetry": "E1", "area_percent_of_strongest": 10, "kinetic_energy_and_motion": "O 77%, Y 15%"}, {"frequency_cm-1": 349, "symmetry": "E2", "area_percent_of_strongest": 4, "kinetic_energy_and_motion": "O 91%; stretches Ga–O"}, {"frequency_cm-1": 351, "symmetry": "E2", "area_percent_of_strongest": 8, "kinetic_energy_and_motion": "O 90%"}, {"frequency_cm-1": 357, "symmetry": "E1", "area_percent_of_strongest": 2, "kinetic_energy_and_motion": "O 95%; stretches Ga–O"}, {"frequency_cm-1": 372, "symmetry": "E2", "area_percent_of_strongest": 14, "kinetic_energy_and_motion": "O 86%; stretches Ga–O"}, {"frequency_cm-1": 402, "symmetry": "E1", "area_percent_of_strongest": 51, "kinetic_energy_and_motion": "O 97%"}, {"frequency_cm-1": 408, "symmetry": "E2", "area_percent_of_strongest": 3, "kinetic_energy_and_motion": "O 95%"}, {"frequency_cm-1": 410, "symmetry": "A1", "area_percent_of_strongest": 3, "kinetic_energy_and_motion": "O 53%, Ga 43%"}, {"frequency_cm-1": 413, "symmetry": "E1", "area_percent_of_strongest": 63, "kinetic_energy_and_motion": "O 97%"}, {"frequency_cm-1": 441, "symmetry": "E1", "area_percent_of_strongest": 9, "kinetic_energy_and_motion": "O 95%; stretches Ga–O"}, {"frequency_cm-1": 459, "symmetry": "E2", "area_percent_of_strongest": 16, "kinetic_energy_and_motion": "O 99%"}, {"frequency_cm-1": 462, "symmetry": "A1", "area_percent_of_strongest": 5, "kinetic_energy_and_motion": "O 97%"}, {"frequency_cm-1": 506, "symmetry": "A1", "area_percent_of_strongest": 3, "kinetic_energy_and_motion": "O 97%"}, {"frequency_cm-1": 509, "symmetry": "E2", "area_percent_of_strongest": 1, "kinetic_energy_and_motion": "O 99%; stretches Ga–O"}, {"frequency_cm-1": 509, "symmetry": "E1", "area_percent_of_strongest": 2, "kinetic_energy_and_motion": "O 99%; stretches Ga–O"}, {"frequency_cm-1": 599, "symmetry": "A1", "area_percent_of_strongest": "<1", "kinetic_energy_and_motion": "O 93%; stretches Ga–O"}, {"frequency_cm-1": 601, "symmetry": "E1", "area_percent_of_strongest": "<1", "kinetic_energy_and_motion": "O 87%; stretches Ga–O"}, {"frequency_cm-1": 602, "symmetry": "E2", "area_percent_of_strongest": "<1", "kinetic_energy_and_motion": "O 87%; stretches Ga–O"}, {"frequency_cm-1": 620, "symmetry": "E2", "area_percent_of_strongest": "<1", "kinetic_energy_and_motion": "O 99%; stretches Ga–O"}, {"frequency_cm-1": 621, "symmetry": "E1", "area_percent_of_strongest": "<1", "kinetic_energy_and_motion": "O 100%; stretches Ga–O"}, {"frequency_cm-1": 663, "symmetry": "A1", "area_percent_of_strongest": 100, "kinetic_energy_and_motion": "O 100%; stretches Ga–O"}], "optical_modes_by_where_symmetry_allows_them": {"Raman": "15E2", "Raman and infrared": "9A1 + 14E1", "neither Raman nor infrared": "5A2 + 5B1 + 10B2"}, "mean_electronic_permittivity": 3.9}, "ground_state": {"method": "r²SCAN", "program": "dft", "energy_above_hull_meV_per_atom": 38, "magnetic_order": "none"}, "notes_on_the_results": {"notes": ["The line at 115 cm⁻¹ is 76% as strong as the strongest, so the calculation's error could make them change places.", "In the vibration at 663 cm⁻¹, with the largest move of an atom taken as 0.1 Å, the first-order changes of length include 0.00 to +0.10 Å for Ga–O (1.88 to 2.04 Å long, and changing most at 1.88) and −0.06 to −0.01 Å for Y–O (2.26 to 2.51 Å long, and changing most at 2.30).", "For the three strongest lines, the sites with at least 15% of the kinetic energy are: O4 (54%) and O3 (45%) in the A1 line at 663 cm⁻¹; Ga (80%) in the E2 line at 115 cm⁻¹; O3 (63%) and O4 (34%) in the E1 line at 413 cm⁻¹. An element's sites are numbered in the structure's order.", "Polar modes are given at their transverse frequencies, with only the Raman area that is scattered within about 15 cm⁻¹ of those. Their longitudinal and oblique waves scatter at other frequencies, up to 729 cm⁻¹, and are left out of the lines, the total and the shares.", "A separate calculation of its harmonic spectrum, by frozen waves, found no imaginary mode at its own wavevectors.", "The remaining notes are on the crystal's structure and ground state.", "Another structure of this formula, one built by analogy in space group Pnma, lies 7 meV per atom below the crystal."]}, "run_times": {"this_property": ["r²SCAN DFPT Γ-point phonons, permittivity and Born charges with their ground state (30 atoms, 32 k-points, further k-points of its own for the field's response): 9.4 min on 4 vCPUs (Intel Xeon Platinum 8488C).", "r²SCAN DFPT Raman tensors and χ⁽²⁾ with their ground state (30 atoms, 18 k-points, 32-point k-mesh for the density and further k-points of its own for the field's response): 2.0 min on 16 vCPUs (AMD EPYC).", "Together these used 69 vCPU-minutes."]}}